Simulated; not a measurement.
{"formula": "Tl4V2O7", "space_group": "P-3m1", "property": "lattice thermal conductivity", "of": {"temperature_K": 300}, "method": {"name": "the phonons' Boltzmann equation with three-phonon, four-phonon and isotope scattering, and wave-like tunnelling between branches, on forces from r²SCAN", "program": "The DFT code, phono3py 4.13 and FourPhonon 1.3, with our own scripts for the force constants", "known_error": "In our tests near 300 K, some in PBEsol, crystals that were too anharmonic for this method or had imaginary modes came out at 0.3 to 4 times the measured value."}, "notes": ["An element's sites are numbered in the order in which the structure lists them.", "Wavevectors q are in the reciprocal axes of the conventional cell.", "The vibrations are calculated without spin–orbit coupling, which can shift them with such heavy atoms.", "The remaining notes are on the crystal's structure and ground state.", "In our tests on thirteen oxides of pentavalent V, the gap in r²SCAN was from 13% narrower than the measured one to 30% wider, and more often wider.", "With spin–orbit coupling a gap in r²SCAN is usually too narrow, so it needn't be nearer the real one than the gap without."], "caution": "Some of these results are doubtful; see the notes after them.", "structure": {"cell": {"a": 5.955, "c": 7.734}, "sites": [["Tl", "2d", "1/3", "2/3", 0.0873], ["Tl", "2d", "1/3", "2/3", 0.5778], ["V", "2c", 0, 0, 0.2327], ["O", "1a", 0, 0, 0], ["O", "6i", 0.1556, 0.8444, 0.3014]], "relaxed_in": "r²SCAN", "starting_structure": "a measured one from the Crystallography Open Database"}, "values": {"conductivity_W_per_m_K": null}, "ground_state": {"method": "r²SCAN", "program": "dft", "energy_above_hull_meV_per_atom": 0, "magnetic_order": "none"}, "notes_on_the_results": {"notes": ["The conductivity isn't settled, since at 300 K the calculated widths of its phonons are on average 18.8% of their frequencies, counting none as over 100%, and we trust this perturbation theory only up to 8%. Without four-phonon scattering, whose calculated rates are unsure once they are so high, the mean width would be 8.9%. The fitted force constants give no imaginary phonon.", "The solution itself came to 0.44 W/(m K), as a mean over directions. That and the figures below may be far off, and count as no values. In our tests, crystals that were too anharmonic mostly came out at 0.4 to 0.9 times their measured conductivities, but CuI at 4 times. The force constants were fitted to the forces in 88 randomly displaced supercells, with Born charges found by perturbation theory with r²SCAN.", "By direction, the solution came to 0.42 W/(m K) in the plane of a and b, and 0.48 along c.", "The heat capacity is 1.85 MJ/(m³ K). In displacements as large as classical thermal motion's, the cubic forces are 16% of the harmonic ones. The strongest bonds set that figure, which says little of a loosely held atom. Over all the modes, most of which carry little heat, the phonons' widths are on average 18.8% of their frequencies, and would be 8.9% without four-phonon scattering. Four-phonon collisions make 35% of the scattering of those that carry the heat.", "Half of the heat is carried by phonons below 99 cm⁻¹, and nine tenths below 469, in a spectrum that reaches 901 and whose widest gap runs from 480 to 739. Half is carried by free paths of over 0.72 nm, in modes that hold 5.8% of the heat capacity. Half is carried by phonons that are faster than 1.2 km/s, and half by those that live longer than 0.63 ps. These medians follow whichever modes still carry the heat, so more scattering can raise them.", "By frequency, in steps of 100 cm⁻¹ from zero, the shares of the heat are 50, 11, 3, 20, 6, 0, 0, 2 and 7%. By branch, counted from the lowest at each wavevector, the first 6 carry 6, 17, 3, 3, 2 and 2%, and the other 33 together 65%.", "These are the 8 modes with the largest shares of the heat on this mesh of 567 wavevectors, each with its number of equivalent wavevectors, its frequency, speed and lifetime, and their joint share: branch 2 at q = (1/9, 0, 0), ×6, 9 cm⁻¹, 1.3 km/s, 13 ps, 4.3%; branch 2 at q = (1/9, 0, 1/7), ×6, 15 cm⁻¹, 1.6 km/s, 8.6 ps, 3.8%; branch 2 at q = (0, 1/9, 1/7), ×6, 15 cm⁻¹, 1.4 km/s, 7.5 ps, 2.4%; branch 1 at q = (1/9, 0, 0), ×6, 9 cm⁻¹, 1.1 km/s, 7.2 ps, 1.8%; branch 1 at q = (0, 0, 1/7), ×2, 8 cm⁻¹, 1.3 km/s, 16 ps, 1.6%; branch 2 at q = (0, 0, 1/7), ×2, 8 cm⁻¹, 1.3 km/s, 16 ps, 1.6%; branch 2 at q = (1/9, 1/9, 1/7), ×12, 19 cm⁻¹, 1.2 km/s, 2.7 ps, 1.0%; branch 3 at q = (1/9, 0, 0), ×6, 19 cm⁻¹, 2.5 km/s, 0.69 ps, 0.9%. The modes nearest Γ also stand for the longer waves that the mesh misses, so their shares, and those of the lowest frequencies, depend on the mesh. The four-phonon rates are sampled at random, so the lifetime and share of a mode that is scattered mostly that way can be far off.", "It would be 28% higher without four-phonon scattering, the same with one isotope of each element, and 1% higher by relaxation times. Tunnelling between modes gives 61% of it, or 0.27 W/(m K), which is left out of the shares of the heat above. Our own correction for the longest sound waves, which phono3py's mesh samples poorly, gives 3% of the conductivity. In grains of 100 nm, whose walls scatter every phonon, it is 0.44 W/(m K), or 100% as much. That includes 0.27 W/(m K) of tunnelling, which was calculated again with the walls' scattering added to the modes' widths. Of the heat in those grains, tunnelling aside, half is carried below 110 cm⁻¹ and nine tenths below 470, and the lowest three branches carry 25%. With tunnelling, the conductivity within such a grain is 0.42 W/(m K) along a, 0.42 along b and 0.47 along c. Tunnelling isn't calculated again for the mean values without four-phonon scattering and with one isotope of each element, but is held at 0.27 W/(m K).", "By the fitted force constants, the lowest optical mode at Γ is 28 cm⁻¹, moving the atoms mostly perpendicular to c, with 92% of its kinetic energy on Tl (59% on Tl2 and 33% on Tl1); and the lowest mode of the waves that double the cell, at L, is 13 cm⁻¹, moving the atoms mostly perpendicular to c, with 99% of its kinetic energy on Tl (99% on Tl2). Under 40 cm⁻¹ the fit can be off by tens of cm⁻¹, and can hide a weak instability. A mode can be low because its atoms are heavy, so these shares needn't show which atom is held most loosely.", "At 300 K its phonons are strongly damped. Heat then also shifts their frequencies, which is left out, and can change the value by a third or more. The widths and the four-phonon share may be too high, and the conductivity too low, since the crystal has stiff bonds, with phonons up to 901 cm⁻¹, and where such bonds swing, as in a molecular ion, this method can overstate four-phonon scattering.", "A separate calculation of its harmonic spectrum, by frozen waves, found no imaginary mode at its own wavevectors."]}, "run_times": {"this_property": ["Drawing of randomly displaced supercells: 2 s on 4 vCPUs (AMD EPYC).", "r²SCAN single point, 40 runs: from 9 s (65 atoms, 4 k-points) to 21 s (65 atoms, 2×2×2 k-mesh) on 16 vCPUs, summing to 8.0 min.", "r²SCAN single point, 52 runs: from 11 s (39 atoms, 4 k-points) to 30 s (39 atoms, 2×2×2 k-mesh) on 4 vCPUs (AMD EPYC), summing to 18 min.", "r²SCAN DFPT permittivity and Born charges with their ground state (13 atoms, 100 k-points, further k-points of its own for the field's response): 17 s on 16 vCPUs (AMD EPYC).", "phono3py and FourPhonon, phonon Boltzmann transport with three-phonon scattering and randomly sampled four-phonon processes, after a fit of force constants to given forces (13 atoms, 567 three-phonon q-points): 3.8 min on 16 vCPUs (Intel Xeon).", "Together these used 4.4 vCPU-hours."]}}